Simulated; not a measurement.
{"formula": "Sr2PtGa3", "space_group": "Fmmm", "property": "optical response and colour of a metal", "method": {"name": "r²SCAN", "program": "dft", "known_error": "In our tests on 21 metals, its reflectance near 633 nm missed the measured one by 4 percentage points in the median, but by 19 to 28 in copper, TiN and AuAl₂, and in an earlier test by 38 in VN."}, "notes": ["The spectrum is that of independent particles, without local fields or spin–orbit coupling. The free electrons' damping isn't calculated, but taken as 0.1 eV. The transitions between bands are smeared by 0.1 eV, and their lifetimes, which would smooth peaks and dips, are left out.", "The lowest plasmon is taken as the first energy at which ε₁ rises through zero with an ε₂ under 2, or under 5 if that zero is sharp. The strongest peak of energy loss can lie far higher."], "structure": {"cell": {"a": 8.775, "b": 9.172, "c": 14.95}, "sites": [["Sr", "8f", 0.25, 0.25, 0.25], ["Sr", "8h", 0, 0.2355, 0], ["Pt", "8i", 0, 0, 0.1647], ["Ga", "8i", 0, 0, 0.3312], ["Ga", "16n", 0.2512, 0, 0.0852]], "relaxed_in": "r²SCAN", "starting_structure": "a calculated one from the Alexandria database"}, "values": {"unscreened_plasma_energy_of_free_electrons_eV": 3.96, "least_unscreened_plasma_energy_over_polarisations_eV": 1.87, "polarisation_of_plasmon_and_onset": "along a", "lowest_plasmon_eV": 3.02, "interband_onset_eV": null, "width_of_clear_window_above_plasmon_eV": 0.0, "reflectance_percent": {"450 nm": 51, "550 nm": 65, "633 nm": 64, "650 nm": 63}, "permittivity_at_633_nm": {"ε1": -11, "ε2": 8.5}, "dip_in_reflectance": {"wavelength_nm": 390, "reflectance_percent": 26}, "interband_ε2": {"0.5 eV": 91, "0.75 eV": 44, "1 eV": 22, "1.25 eV": 19, "1.5 eV": 21, "2 eV": 7.7, "3 eV": 4.2, "5 eV": 4.6}, "plasmonic_quality_−ε1/ε2_at_633_nm": 1.3, "colour_CIELAB": {"L*": 84, "a*": -4, "b*": 13, "C*": 13}, "sunlight_absorbed_by_an_opaque_piece_percent": 38, "daylight_through_a_10_nm_film_percent": 43, "width_of_hyperbolic_range_eV": 0.0, "absorption_of_a_small_sphere_in_water_um2_per_um3": {"400 to 700 nm": 34, "700 to 1350 nm": 7.1}, "mean_interband_ε2_from_800_to_2500_nm": 34}, "ground_state": {"method": "r²SCAN", "program": "dft", "energy_above_hull_meV_per_atom": 58, "magnetic_order": "none"}, "notes_on_the_results": {"notes": ["A reflectance is a flat surface's at normal incidence, and the colour is that of its mirror reflection in daylight. They and ε are means over polarisations. The film is free-standing, and the sunlight is AM1.5G. The sphere is far smaller than the wavelength, and a value for a range is a mean over photon energy. The dip is the lowest clear local minimum from 390 to 750 nm, and its place is only rough.", "The crystal is so anisotropic that the film is calculated from the whole tensor of ε, and not from its mean. The film's value is the daylight that passes through flat grains which are much wider than the wavelength, averaged over all their orientations, for unpolarised light that falls face on. A single crystal 10 nm thick would pass 38 to 48%, depending on its orientation. A film whose grains are far smaller than its thickness would pass 44%, by Bruggeman's effective medium. We haven't tested either model of the grains against a measured film, and grains of a size between them can give a value outside both.", "The free electrons' plasma energy is 3.96 eV (4.7 along a, 1.9 along b and 4.6 along c). The plasmon is given for light polarised along a, where the crystal conducts best. With the transitions between bands, the lowest plasmon lies at 3.02 eV, where that polarisation's ε₁ rises through zero and ε₂, with the free electrons' part, is 3.3. With such a loss a zero counts only if its width is under a fifth of its energy, and this one's width is 0.51 eV. By axis, the lowest plasmons are: 3.02 eV along a, none under 8 eV (a zero at 0.27 eV is too damped) along b and none under 8 eV (a zero at 3.16 eV is too damped) along c.", "Up to 8 eV, the mean ε₂ of the transitions between bands has a local peak of 7.6 at 3.8 eV. For light polarised along a, the ε₂ of the transitions between bands is already over 1 at 0.3 eV, the lowest energy that is looked at, so no onset is given. It is over 1 at the plasmon, so no clear window, in which it would stay under 1, opens there.", "At 633 nm, by axis, ε is −17 + 9.0i along a, 3.7 + 6.2i along b and −20 + 10i along c. Depending on the polarisation, it reflects 82% along a, 28% along b and 82% along c, a contrast of 55 points by the unrounded values.", "Between 0.5 and 5 eV, a small sphere of it in water absorbs with its most prominent peak at 2.81 eV, where its cross-section for each volume is 77 μm² per μm³ and ε is −3.9 + 2.5i for the polarisation that absorbs most. The sphere's plasmon needs ε₁ near −3.5 and a small ε₂.", "From 3.72 eV to 6.56 eV, ε₁ is negative for one polarisation and positive for another, and that is the widest of several such stretches. But to count as hyperbolic it has to be larger in size than ε₂ in both, and no such range is 0.05 eV wide. Within that stretch it comes nearest at 5.00 eV, where ε is −2.0 + 4.5i along a, 2.9 + 4.8i along b and −1.4 + 4.4i along c.", "The remaining notes are on the crystal's structure and ground state.", "Another structure of this formula, one from Alexandria in space group Pmm2, lies 17 meV per atom below the crystal."]}, "run_times": {"this_property": ["r²SCAN single point with independent-particle optics (12 atoms, 200 k-points, 100-point k-mesh for the optics, 192 bands, k·p interpolation between the k-points): 2.6 min on 4 vCPUs (Intel Xeon)."]}}